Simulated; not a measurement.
{"material": "amorphous Ta₆₁Ti₃₉ oxide", "family": "optical oxide films and glasses", "design": {"base": "Ti", "second": "Ta", "second_percent": 61, "third": null, "third_percent": 0, "fourth": null, "fourth_percent": 0}, "nominal_atomic_percent": {"O": 69.74, "Ta": 18.46, "Ti": 11.8}, "method": "One cell of this glass, which learned potentials quenched from the melt and DFT then relaxed. One cell's values scatter about the glass's. Springs kept the hot anions from pairing. So fast a quench leaves more disorder than a real glass has, and the composition may really crystallise or unmix. VASP then calculated the cells in r²SCAN+rVV10 at one k-point, without spin. A cell counts as relaxed if no force is over 0.15 eV/Å. A learned potential proposes how the ions follow a strain or a field, and directions in which it slides are pinned. That can leave one cell's modulus a fifth too high. The moduli are Voigt's averages, an upper bound. Neighbours are counted within 1.32 times the cation's usual distance to its three nearest anions, and their means are over the cations. The mean bond length averages each kind of bond's median. The formation energy is from the elements' crystals and molecules, whose runs had their own cutoff and k-meshes, with no correction. The electrons' responses are plain r²SCAN's. The spectrum is of independent electrons on a finer mesh, with the empty bands raised by HSE06's shift. Tauc's line is fitted where α is 30,000 to 200,000 per cm, and no gap is given where it ends well below the cells' lowest transitions. The index is at 633 nm, from ε∞ in a finite field, with that spectrum's dispersion.", "check_against_measurements": {"summary": "Against measurements on dense films and bulk glasses of oxides and oxynitrides, this method's mean error, and its root-mean-square error in a change, were: density 1% low and 5% (45 cases); Young's modulus 18% low and 21% (29 cases); index 1% high and 3% (34 cases); dielectric constant κ 3% low and 37% (76 cases); Tauc gap 13% low and 23% (31 cases, and 1 with no value). Over amorphous materials of all sorts, they were 1% high and 2% for 50 bond lengths, and 1% high and 13% for 53 coordination numbers. No formation energy or thermal conductivity was compared.", "properties": {"density": {"bar": "met", "least_change_taken_as_resolved": "12%"}, "Young's modulus": {"bar": "missed, with an error in a change of 21% (23% among films), against a bar of 11% and 64% for predicting no change", "least_change_taken_as_resolved": "26%"}, "refractive index": {"bar": "missed, with an error in a change of 4.1% among films, against a bar of 3.5% and 19% for predicting no change", "least_change_taken_as_resolved": "7%"}, "dielectric constant κ": {"bar": "missed, with an error in a change of 37% (45% among films), against a bar of 15% and 90% for predicting no change", "least_change_taken_as_resolved": "57%"}, "Tauc gap": {"bar": "missed, with an error in a change of 23%, against a bar of 9% and 39% for predicting no change", "least_change_taken_as_resolved": "26%"}, "mean bond length": {"bar": "missed, with an error in a change of 2.7% among films, against a bar of 2% and 22% for predicting no change", "least_change_taken_as_resolved": "4%"}, "mean coordination number": {"bar": "missed, with an error in a change of 13% (15% among films), against a bar of 10% and 69% for predicting no change", "least_change_taken_as_resolved": "17%"}}}, "atoms_in_the_cell": {"O": 69, "Ta": 18, "Ti": 12}, "density_g_per_cm3": 6.774, "youngs_modulus_gpa": 109.726, "mean_coordination": 5.9, "mean_bond_length_angstrom": 1.969, "formation_energy_ev_per_atom": -3.139, "static_dielectric_constant": 25.006, "refractive_index": 2.284, "tauc_gap_ev": 4.238, "bulk_modulus_gpa": 113.403, "shear_modulus_gpa": 40.981, "electronic_dielectric_constant": 4.959, "hse06_gap_between_levels_at_gamma_ev": 4.158, "failures": [], "structure_from_the_learned_potential": {"cubic_cell_side_angstrom": 10.714, "positions_angstrom": {"O": [[4.24, 2.687, 9.35], [1.618, 6.272, 8.233], [5.681, 8.638, 9.81], [5.755, 9.391, 7.04], [7.464, 2.294, 5.266], [5.622, 5.516, 2.36], [9.965, 10.235, 4.867], [7.822, 4.36, 6.944], [8.967, 7.853, 5.52], [0.155, 3.002, 1.671], [9.514, 9.046, 2.638], [6.548, 1.106, 8.228], [5.209, 1.113, 2.375], [2.706, 9.453, 1.848], [0.565, 1.461, 9.295], [6.056, 5.542, 5.059], [3.563, 6.345, 3.353], [0.125, 4.196, 3.921], [3.586, 8.042, 7.919], [3.371, 7.709, 0.081], [2.394, 1.765, 0.567], [9.489, 2.183, 6.923], [2.084, 5.738, 1.598], [2.863, 9.923, 6.0], [0.574, 3.708, 7.742], [7.395, 2.959, 2.282], [8.703, 1.196, 0.66], [5.413, 3.322, 7.115], [9.088, 2.998, 9.446], [0.106, 10.401, 0.375], [4.06, 5.324, 7.596], [2.141, 5.788, 5.406], [10.713, 6.606, 3.536], [4.461, 10.056, 3.865], [5.177, 3.135, 4.196], [0.584, 1.664, 5.342], [6.633, 9.844, 1.584], [4.914, 0.869, 5.867], [9.529, 5.739, 8.881], [8.748, 0.082, 8.967], [6.439, 6.007, 8.8], [0.376, 7.837, 1.152], [10.059, 5.662, 6.37], [2.392, 3.725, 3.376], [7.84, 0.243, 3.605], [2.67, 2.024, 7.154], [6.273, 1.461, 0.179], [4.46, 5.29, 10.489], [2.712, 1.396, 3.955], [4.099, 0.067, 8.521], [7.903, 8.406, 8.11], [6.709, 3.486, 9.506], [4.239, 10.542, 0.285], [10.313, 8.405, 8.859], [8.122, 7.187, 3.289], [1.249, 9.032, 3.889], [0.769, 0.726, 2.425], [8.241, 7.515, 0.33], [4.458, 3.294, 1.329], [0.406, 10.67, 7.286], [7.951, 10.452, 6.025], [8.334, 4.69, 4.158], [0.853, 8.032, 6.44], [5.003, 7.862, 2.111], [9.333, 5.272, 1.628], [4.229, 7.521, 5.449], [9.593, 2.114, 3.607], [6.364, 8.527, 4.475], [1.849, 9.619, 9.389]], "Ta": [[1.724, 5.475, 3.608], [8.305, 9.055, 4.208], [1.049, 9.669, 5.661], [5.254, 4.48, 8.957], [7.107, 7.57, 9.508], [1.006, 2.369, 3.549], [10.682, 6.867, 7.817], [9.096, 1.284, 5.266], [4.71, 9.752, 1.974], [5.399, 6.867, 3.991], [3.603, 9.112, 9.426], [9.397, 4.035, 7.962], [10.644, 10.247, 9.172], [3.807, 6.333, 1.25], [0.886, 9.477, 2.079], [4.454, 1.606, 7.591], [7.316, 0.899, 1.833], [9.42, 7.161, 1.76]], "Ti": [[4.421, 1.344, 4.131], [0.616, 1.609, 0.588], [7.309, 10.176, 7.644], [7.643, 1.785, 9.672], [6.613, 3.802, 5.737], [0.853, 1.977, 7.388], [4.217, 1.793, 0.299], [9.354, 6.173, 4.741], [5.686, 3.704, 2.532], [9.168, 3.83, 2.77], [3.031, 6.533, 6.917], [4.627, 9.356, 5.688]]}}, "structure_relaxed_by_dft": {"cubic_cell_side_angstrom": 10.656, "positions_angstrom": {"O": [[4.146, 2.644, 9.338], [1.065, 6.505, 7.937], [6.772, 8.965, 9.326], [5.704, 9.323, 7.01], [7.348, 2.154, 5.34], [5.956, 5.691, 1.969], [9.948, 10.194, 4.794], [7.679, 4.264, 6.942], [9.345, 7.534, 5.251], [0.181, 3.107, 1.828], [9.457, 8.879, 2.634], [6.366, 1.108, 8.129], [4.949, 1.019, 2.239], [2.618, 9.475, 1.681], [0.538, 1.522, 9.398], [6.298, 5.134, 4.604], [4.051, 5.493, 3.28], [0.541, 4.184, 4.479], [3.53, 7.879, 8.034], [4.235, 8.025, 0.238], [2.361, 1.791, 0.693], [9.451, 2.282, 6.96], [2.311, 6.208, 1.773], [2.988, 9.583, 5.921], [0.529, 3.788, 7.978], [7.038, 2.905, 2.496], [8.77, 1.614, 1.205], [5.183, 3.382, 7.069], [8.955, 3.103, 9.513], [10.615, 10.419, 0.449], [3.564, 5.186, 7.662], [2.186, 6.183, 5.213], [0.132, 6.273, 3.196], [4.528, 9.958, 3.785], [4.973, 2.947, 4.264], [0.551, 1.477, 5.47], [6.535, 9.798, 1.537], [4.813, 0.852, 5.829], [9.09, 5.934, 8.78], [8.647, 0.305, 9.001], [6.087, 6.152, 8.798], [0.263, 7.779, 1.047], [9.906, 5.469, 6.45], [2.425, 3.512, 3.193], [7.803, 0.206, 3.623], [2.578, 2.104, 7.087], [6.324, 1.512, 0.199], [4.134, 5.287, 10.392], [2.486, 1.095, 4.194], [3.824, 0.005, 8.322], [8.074, 7.826, 7.384], [6.519, 3.579, 9.33], [4.261, 10.57, 0.091], [9.919, 8.475, 8.82], [7.896, 7.123, 3.192], [1.28, 9.079, 3.841], [0.685, 0.746, 2.465], [8.194, 7.333, 0.303], [4.535, 3.376, 1.401], [0.497, 0.047, 7.402], [8.077, 10.276, 6.174], [8.616, 4.468, 3.908], [0.685, 8.448, 6.405], [4.81, 7.816, 2.545], [9.072, 5.053, 1.434], [4.641, 7.28, 5.252], [9.585, 2.221, 3.788], [6.562, 8.561, 4.579], [1.684, 9.401, 9.539]], "Ta": [[1.99, 5.368, 3.556], [8.447, 8.955, 4.288], [1.224, 10.041, 5.504], [4.97, 4.568, 8.841], [7.547, 7.272, 9.133], [0.974, 2.327, 3.658], [10.05, 7.298, 7.201], [9.015, 1.237, 5.382], [4.626, 9.641, 1.806], [5.927, 6.809, 3.824], [3.451, 9.15, 9.402], [9.297, 4.169, 8.017], [10.441, 10.242, 9.162], [4.117, 6.339, 1.302], [0.797, 9.381, 2.023], [4.34, 1.605, 7.525], [7.173, 0.94, 1.947], [9.323, 6.964, 1.731]], "Ti": [[4.267, 1.213, 4.112], [0.564, 1.647, 0.699], [7.14, 10.038, 7.795], [7.428, 1.976, 9.499], [6.484, 3.651, 5.757], [0.792, 2.067, 7.537], [4.169, 1.849, 0.389], [9.801, 5.523, 4.604], [5.434, 3.98, 2.787], [8.921, 3.46, 2.305], [2.599, 6.564, 7.065], [4.741, 9.076, 5.524]]}}, "run_times": ["melt and quench on the learned potential PET-MAD-S 1.6, 6 runs (96 to 99 atoms): 4,000 to 5,630 s each on 4 vCPUs (Intel Xeon).", "r²SCAN+rVV10 relaxation in VASP, 6 runs (96 to 99 atoms): 530 to 2,783 s each on 16 vCPUs (AMD EPYC).", "r²SCAN response to a field in VASP, 4 runs (96 to 99 atoms): 1,227 to 3,271 s each on 16 vCPUs (AMD EPYC, Intel Xeon).", "r²SCAN+rVV10 force constants in VASP, 4 runs (96 to 99 atoms): 537 to 1,037 s each on 16 vCPUs (AMD EPYC, Intel Xeon).", "r²SCAN+rVV10 elastic constants in VASP, 6 runs (96 to 99 atoms): 949 to 2,565 s each on 16 vCPUs (AMD EPYC, Intel Xeon).", "HSE06 levels in VASP, 4 runs (96 to 99 atoms): 167 to 319 s each on 16 vCPUs (AMD EPYC, Intel Xeon).", "r²SCAN optical spectrum in VASP, 4 runs (96 to 99 atoms): 549 to 1,067 s each on 16 vCPUs (AMD EPYC)."]}